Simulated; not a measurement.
{"formula": "Ca2MnPd9", "space_group": "P4/mmm", "property": "relaxed structure and formation energy", "method": {"name": "r²SCAN", "program": "dft", "known_error": "On magnetic metals in our tests, it missed measured formation enthalpies by 0.08 eV per atom and volumes by 2% on average. Its competing phases and elements may have used any of our builds. Put on one zero, their energies agreed within 0.13 meV per atom in nine of ten, but about one magnetic run in fifty ended in another state."}, "notes": ["A learned potential took the relaxation's first steps, and DFT finished it. No distortion of lower symmetry was looked for, except any that an order of spins or orbitals brings, so the crystal may be unstable against one.", "The hull is built from a list of measured and predicted phases of these elements, in the same method. Most of those were relaxed by a learned potential and then loosely by DFT, which in a few left the potential's cell as it was.", "In our tests the cohesive energies of 22 transition metals missed by 0.4 eV per atom on average, and a compound carries its elements' errors in proportion.", "The states at the Fermi level are averaged over about 0.1 eV.", "A label such as Pd1 counts that element's sites, in the structure's order.", "Our list of phases has no other structure of this formula, so none was compared.", "r²SCAN can give a metal moments that are too large, or that the real one lacks, and can choose the wrong order."], "values": {"formation_energy_eV_per_atom": -0.458, "energy_above_hull_meV_per_atom": 44, "cohesive_energy_eV_per_atom": 4.15, "band_gap_eV": 0.0, "states_at_fermi_level_per_eV_per_atom": 0.74, "unenhanced_sommerfeld_coefficient_mJ_per_K2_per_mol_of_atoms": 1.73, "density_g_per_cm3": 9.25, "volume_Å3_per_atom": 16.35, "magnetic_order": "ferromagnetic", "kind_of_order_is_decided_in_this_method": true, "net_moment_μB_per_formula_unit": 5.19, "dimensions_of_bonding": 3, "is_polar": false, "nearest_neighbours_Å": {"Mn–Pd": 2.73, "Pd–Pd": 2.73, "Ca–Pd": 2.85}, "neighbours": {"Ca": "12 Pd (4 at 2.85, 4 at 2.89 and 4 at 2.92 Å) [cuboctahedron]", "Mn": "12 Pd (8 at 2.73 and 4 at 2.85 Å) [cuboctahedron]", "Pd1": "8 Pd at 2.73 Å and 4 Mn at 2.85 Å [cuboctahedron]", "Pd2": "8 Pd (4 at 2.85 and 4 at 2.90 Å) and 4 Ca at 2.89 Å [cuboctahedron]", "Pd3": "4 Ca at 2.85 Å and 8 Pd (4 at 2.90 and 4 at 2.91 Å) [cuboctahedron]", "Pd4": "2 Mn at 2.73 Å, 8 Pd (2 at 2.73, 4 at 2.85 and 2 at 2.91 Å) and 2 Ca at 2.92 Å [cuboctahedron]"}, "shortest_distances_of_other_pairs_Å": {"Ca–Mn": 3.95}, "lowest_mixture_of_other_formulas": [{"formula": "CaPd3", "space_group": "R-3m", "share_of_atoms": 0.667, "formation_energy_eV_per_atom": -0.571, "structure_is_by_analogy": true}, {"formula": "MnPd3", "space_group": "I4/mmm", "share_of_atoms": 0.333, "formation_energy_eV_per_atom": -0.364, "structure_is_from": "the Materials Project"}], "energy_above_that_mixture_meV_per_atom": 44}, "structure": {"cell": {"a": 4.035, "c": 12.049}, "sites": [["Ca", "2g", 0, 0, 0.3281], ["Mn", "1a", 0, 0, 0], ["Pd", "1c", 0.5, 0.5, 0], ["Pd", "2e", 0, 0.5, 0.5], ["Pd", "2h", 0.5, 0.5, 0.3271], ["Pd", "4i", 0, 0.5, 0.1526]], "relaxed_in": "r²SCAN", "before_relaxation": {"source": "a calculated one from the Alexandria database", "space_group": "P4/mmm", "cell": {"a": 4.075, "c": 12.11}, "sites": [["Ca", "2g", 0, 0, 0.3278], ["Mn", "1a", 0, 0, 0], ["Pd", "1c", 0.5, 0.5, 0], ["Pd", "2e", 0, 0.5, 0.5], ["Pd", "2h", 0.5, 0.5, 0.3267], ["Pd", "4i", 0, 0.5, 0.1515]]}}, "notes_on_the_results": {"notes": ["The formation energy is relative to fcc Ca, antiferromagnetic δ-Mn (lower in r²SCAN than its usual form) and fcc Pd (ferromagnetic in r²SCAN, unlike the real metal; the moments lower that metal by about 10 meV per Pd atom)."]}, "run_times": {"relaxation_and_ground_state": ["The learned potential PET-OMat, first guess at the structure, which DFT may not use (12 atoms): 10 s on 4 vCPUs (AMD EPYC).", "r²SCAN single point, 3 runs (12 atoms, spin-polarised): from 10 s (50 k-points) to 27 s (294 k-points, light settings) on 4 vCPUs, summing to 52 s.", "r²SCAN single point, 10 runs (spin-polarised): from 11 s (12 atoms, 432 k-points) to 1.7 min (48 atoms, 128 k-points) on 16 vCPUs (AMD EPYC), summing to 5.6 min.", "r²SCAN relaxation (12 atoms, 243 k-points, spin-polarised, 6 steps): 16 s on 16 vCPUs (AMD EPYC).", "r²SCAN single point with band energies (12 atoms, 512 k-points, bands at 115 k-points, spin-polarised): 23 s on 16 vCPUs (AMD EPYC).", "Together these used 1.7 vCPU-hours."]}}